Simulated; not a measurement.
{"formula": "Y(HSeO3)(SeO3)·2H2O", "space_group": "P2_12_12_1", "property": "Bader charges", "method": {"name": "r²SCAN+rVV10, with Bader's analysis of the density", "program": "our DFT code", "known_error": "In our tests on over 100 crystals, our DFT code's and VASP's mean charges of an element differed by 0.01 e in the median, and by about 0.3 e at most, in perchlorates, where our DFT code's match a calculation with all the electrons."}, "notes": ["Sites are numbered by element in the order of the structure's list, and are given only where an element's atoms differ by 0.05 e or more.", "A Bader charge is not an oxidation state: in a salt it's usually smaller, and in an alloy it also counts how the atoms share the space.", "Our own script averages the atoms' charges, and gives any maximum of the density on a bond between two like atoms of a non-metal or metalloid to those atoms.", "The remaining notes are on the crystal's structure and ground state.", "The gap in r²SCAN+rVV10 is typically 20 to 30% too narrow, by our tests."], "structure": {"cell": {"a": 6.558, "b": 6.874, "c": 15.908}, "sites": [["Y", "4a", 0.124, 0.1176, 0.2163], ["H", "4a", 0.0246, 0.4265, 0.0986], ["H", "4a", 0.0456, 0.253, 0.8966], ["H", "4a", 0.106, 0.2583, 0.0375], ["H", "4a", 0.1889, 0.1683, 0.5488], ["H", "4a", 0.1815, 0.0759, 0.9167], ["Se", "4a", 0.1299, 0.3242, 0.4242], ["Se", "4a", 0.1528, 0.3777, 0.727], ["O", "4a", 0.0323, 0.8883, 0.6993], ["O", "4a", 0.0608, 0.2082, 0.5192], ["O", "4a", 0.105, 0.9071, 0.0993], ["O", "4a", 0.0871, 0.1674, 0.9423], ["O", "4a", 0.1093, 0.3099, 0.0959], ["O", "4a", 0.1459, 0.1204, 0.3639], ["O", "4a", 0.1866, 0.4396, 0.2596], ["O", "4a", 0.192, 0.7992, 0.2663]], "relaxed_in": "r²SCAN+rVV10", "starting_structure": "a measured one from the Crystallography Open Database"}, "values": {"mean_charges_e": {"Y": 2.33, "H": 0.63, "Se": 2.1, "O": -1.21}, "charges_of_unlike_sites_e": {"H1": 0.63, "H2": 0.62, "H3": 0.66, "H4": 0.65, "H5": 0.61, "O1": -1.2, "O2": -1.15, "O3": -1.19, "O4": -1.24, "O5": -1.3, "O6": -1.19, "O7": -1.22, "O8": -1.21}, "mean_basin_volumes_Å3": {"Y": 11.9, "H": 1.7, "Se": 16.2, "O": 15.7}}, "ground_state": {"method": "r²SCAN+rVV10", "program": "our DFT code", "energy_above_hull_meV_per_atom": 0, "magnetic_order": "none"}, "run_times": {"this_property": ["Our DFT code, r²SCAN+rVV10 single point with Bader charges (64 atoms, 60 k-points): 59 s on 16 vCPUs (AMD EPYC)."]}}